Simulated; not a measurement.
{"formula": "MoNiIr", "space_group": "P2_1/m", "property": "electric field gradients and quadrupole couplings", "method": {"name": "r²SCAN", "program": "our DFT code", "known_error": "These runs use's own PAW data, which differ from the ground state's."}, "notes": ["The gradients are for atoms at rest. Vzz is the tensor's principal value of largest size. A coupling is the size of eQVzz/h, for the isotope's tabulated quadrupole moment Q (Stone, IAEA, INDC(NDS)-0833, 2021).", "Spin–orbit coupling is left out, which can move the gradients at and beside Ir. In our tests it moved some heavy elements' by next to nothing, and Bi's in Bi₂Se₃ by over half."], "caution": "Some of these results are doubtful; see the notes after them.", "structure": {"cell": {"a": 4.612, "b": 4.313, "c": 4.645, "beta": 119.61}, "sites": [["Mo", "2e", 0.1834, 0.25, 0.1845], ["Ni", "2e", 0.8444, 0.25, 0.4976], ["Ir", "2e", 0.4916, 0.25, 0.8246]], "relaxed_in": "r²SCAN", "starting_structure": "a calculated one from the Alexandria database"}, "values": {"sites": {"Mo": {"Vzz_1e21_V_per_m2": 1.89, "asymmetry": 0.32, "isotope": "95Mo", "quadrupole_coupling_size_MHz": 1.01, "highest_NQR_line_MHz": 0.296}, "Ni": {"Vzz_1e21_V_per_m2": -2.11, "asymmetry": 0.14, "isotope": "61Ni", "quadrupole_coupling_size_MHz": 8.27, "highest_NQR_line_MHz": 4.15}, "Ir": {"Vzz_1e21_V_per_m2": -7.68, "asymmetry": 0.65, "Vzz_axis": "at 77° to its shortest bond (to Mo)", "isotope": "191Ir", "quadrupole_coupling_size_MHz": 151, "highest_NQR_line_MHz": 80.9}}}, "ground_state": {"method": "r²SCAN", "program": "our DFT code", "energy_above_hull_meV_per_atom": 17, "magnetic_order": "none"}, "notes_on_the_results": {"notes": ["By Löwdin's projections in our DFT code, Ir's d orbitals hold 7.88 electrons, and dxy + dx²−y² − (dxz + dyz)/2 − dz² is −0.07, with z along the axis of Vzz. These counts move charge from anions to cations, so they compare only between sites with like neighbours, and to about 0.03 electron. A positive imbalance makes Vzz more positive, but uneven p orbitals, which aren't counted, often outweigh it.", "The gradient at Ir is less sure than the known error says.", "The gradient at Ni is less sure than the known error says. In our repeats of gradients over 0.3 × 10²¹ V/m² that passed our other checks, our DFT code's and VASP's sizes differed by over a quarter at 17 of 48 sites of Ni, against 4% of the sites of most other elements.", "At Mo and Ni, a coarser mesh of k-points may change the gradient by up to a quarter, or by 0.04 × 10²¹ V/m² where it is small."]}, "run_times": {"this_property": ["Our DFT code, r²SCAN single point with electric field gradients (6 atoms, 4,800 k-points): 29 s on 16 vCPUs (Intel Xeon).", "Our DFT code, r²SCAN single point with electric field gradients on a coarser k-mesh as a check (6 atoms, 2,304 k-points): 2.5 min on 4 vCPUs (Intel Xeon).", "Our DFT code, r²SCAN single point (6 atoms, 1,080 k-points): 37 s on 4 vCPUs (AMD EPYC).", "Together these used 20 vCPU-minutes."]}}